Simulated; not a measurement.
{"formula": "Cu2ZrSe3", "space_group": "C2/m", "property": "Seebeck coefficient against doping and temperature", "of": {"carriers": "electrons"}, "method": {"name": "Boltzmann equation at a constant relaxation time, on r²SCAN's bands with spin–orbit coupling", "program": "The DFT code and BoltzTraP2 26.3.1", "known_error": "In our tests on 18 doped crystals with gaps under 1 eV in r²SCAN, it missed 76 measured coefficients by 24 μV/K in the median, and nine in ten by under 100. Our checks add no k-points between the lines that a note describes, so a value can occasionally be off by several times what they show, above all where many bands cross near an edge, as in a supercell."}, "notes": ["The undoped values hang on the gap, and the coefficient above all on the assumption that electrons and holes have the same relaxation time. At 300 K they hold only for a perfect crystal, since a real one's defects can outnumber so few carriers.", "Each mass is that of one parabolic band with as many electrons and the same conductivity or Seebeck coefficient. Those are of the electrons alone, and count the undoped crystal's own among them.", "The values without an axis are for grains of all orientations side by side. In so low a symmetry the axes are the conductivity's principal ones, which are found anew at each doping and temperature.", "While one sign of carrier conducts, the coefficient depends on how the relaxation time changes with energy, and not on its length. The second set of values has scattering in proportion to the density of states, which in doped crystals missed measurements by more, nearly always falling short, and sometimes had the wrong sign.", "The highest power factor is sought among the dopings of 10¹⁷ to 10²¹ per cm³ that give the coefficient the carriers' own sign, and leave the Fermi level within 0.5 eV of the gap.", "Doping only moves the Fermi level in the static crystal's bands, which is crude at 10²¹ per cm³. Phonon drag and polarons are left out, and whether the crystal can be so doped or so heated isn't calculated.", "The remaining notes are on the crystal's structure and ground state.", "r²SCAN puts Cu's and Ag's filled d levels too high, so such a compound's gap is typically 0.6 to 1.1 eV too narrow, and can close."], "caution": "Some of these results are doubtful; see the notes after them.", "values": {"net_doping_per_cm3": [1e+18, 1e+19, 1e+20, 1e+21], "seebeck_coefficient_microvolt_per_K": {"300 K": [-510, -314, -140, -17], "600 K": [-415, -401, -212, -41], "900 K": [-129, -286, -247, -69]}, "seebeck_coefficient_with_scattering_by_density_of_states_microvolt_per_K": {"300 K": [-461, -266, -94, -20], "600 K": [-360, -349, -167, -34], "900 K": [-180, -283, -209, -45]}, "seebeck_coefficient_by_axis_microvolt_per_K": {"best conducting": {"300 K": [-513, -317, -144, -25], "600 K": [-425, -408, -220, -48], "900 K": [-152, -302, -255, -71]}, "second": {"300 K": [-508, -312, -136, 19], "600 K": [-439, -389, -198, -6], "900 K": [-142, -284, -226, -49]}, "third": {"300 K": [-496, -299, -115, -14], "600 K": [-256, -366, -180, -42], "900 K": [94, -131, -224, -105]}}, "conductivity_over_relaxation_time_1e18_per_ohm_m_s": {"300 K": [0.036, 0.36, 3.6, 28], "600 K": [0.05, 0.35, 3.5, 27], "900 K": [0.37, 0.51, 3.2, 25]}, "conductivity_over_relaxation_time_by_axis_1e18_per_ohm_m_s": {"best conducting": {"300 K": [0.073, 0.73, 7.4, 68], "600 K": [0.11, 0.75, 7.5, 64], "900 K": [0.78, 1.1, 7.2, 60]}, "second": {"300 K": [0.026, 0.26, 2.6, 13], "600 K": [0.033, 0.24, 2.3, 12], "900 K": [0.22, 0.31, 2.0, 11]}, "third": {"300 K": [0.009, 0.089, 0.82, 3.6], "600 K": [0.012, 0.072, 0.66, 3.4], "900 K": [0.095, 0.11, 0.56, 3.6]}}, "undoped_seebeck_coefficient_microvolt_per_K": {"300 K": 53, "600 K": -96, "900 K": -101}, "undoped_seebeck_coefficient_with_scattering_by_density_of_states_microvolt_per_K": {"300 K": 307, "600 K": -64, "900 K": -160}, "undoped_seebeck_coefficient_by_axis_microvolt_per_K": {"best conducting": {"300 K": 69, "600 K": -109, "900 K": -125}, "second": {"300 K": -164, "600 K": -159, "900 K": -116}, "third": {"300 K": 318, "600 K": 132, "900 K": 123}}, "undoped_conductivity_over_relaxation_time_1e18_per_ohm_m_s": {"300 K": 7.2e-05, "600 K": 0.034, "900 K": 0.36}, "undoped_conductivity_over_relaxation_time_by_axis_1e18_per_ohm_m_s": {"best conducting": {"300 K": 0.00015, "600 K": 0.071, "900 K": 0.76}, "second": {"300 K": 4.2e-05, "600 K": 0.021, "900 K": 0.21}, "third": {"300 K": 2.5e-05, "600 K": 0.01, "900 K": 0.096}}, "undoped_carriers_of_each_sign_per_cm3": {"300 K": 930000000000000.0, "600 K": 5.6e+17, "900 K": 6.9e+18}, "fermi_level_above_the_conduction_band_bottom_eV": {"300 K": [-0.09, -0.02, 0.06, 0.29], "600 K": [-0.22, -0.11, 0.03, 0.29], "900 K": [-0.24, -0.19, -0.02, 0.28]}, "conductivity_mass_in_electron_masses": {"300 K": [0.79, 0.78, 0.78, 1.0], "600 K": [0.8, 0.8, 0.81, 1.1], "900 K": [0.86, 0.86, 0.87, 1.1]}, "seebeck_mass_in_electron_masses": {"300 K": [1.1, 1.1, 1.2, 0.58], "600 K": [1.2, 1.2, 1.1, 0.69], "900 K": [1.1, 1.1, 1.1, 0.79]}, "highest_power_factor_over_relaxation_time_1e10_W_per_m_K2_s": {"300 K": 7.5, "600 K": 17, "900 K": 24}, "doping_at_that_power_factor_per_cm3": {"300 K": 2e+20, "600 K": 2e+20, "900 K": 3e+20}, "seebeck_coefficient_at_that_power_factor_microvolt_per_K": {"300 K": -100, "600 K": -159, "900 K": -173}, "gap_of_these_bands_eV": 0.52}, "structure": {"cell": {"a": 19.284, "b": 3.878, "c": 6.869, "beta": 97.23}, "sites": [["Cu", "4i", 0.0459, 0, 0.1596], ["Cu", "4i", 0.2899, 0, 0.5619], ["Zr", "4i", 0.3527, 0, 0.9558], ["Se", "4i", 0.0826, 0, 0.8311], ["Se", "4i", 0.2459, 0, 0.2188], ["Se", "4i", 0.4153, 0, 0.6468]], "relaxed_in": "r²SCAN", "starting_structure": "a calculated one, made by putting other elements into a structure from the Materials Project or the Crystallography Open Database and relaxing it with the learned potential PET-OMat"}, "ground_state": {"method": "r²SCAN", "program": "dft", "energy_above_hull_meV_per_atom": 0, "magnetic_order": "none"}, "notes_on_the_results": {"notes": ["The undoped crystal's own electrons and holes change the coefficient by 10 μV/K or more up to 10¹⁸ per cm³ at 600 K and up to 10¹⁹ at 900 K, and the second set's often at heavier doping and lower temperature too. Those values hang on the gap, and on giving electrons and holes the same relaxation time. r²SCAN usually makes a gap too narrow.", "The bands have a gap of 0.52 eV, against a gap of 0.55 eV without spin–orbit coupling.", "Within 0.3 eV of their bottom, the conduction bands have minima at the zone-boundary point k = (0, 0, 0.5) (one valley). Here k is in the reciprocal axes of the conventional cell. Valleys with a barrier of under 15 meV between them count as one. Where two bands cross, the interpolation can make the crossing look like a valley.", "The sums count the calculated bands' states within 1.2 eV of the band edges, with BoltzTraP2's limit on the Fermi function's argument (fd._FD_XMAX) set to 60. For the second set, our script finds the mean squared velocity at each energy in bins of 0.005 meV, on up to eight randomly shifted k-meshes.", "BoltzTraP2 interpolated the bands from 971 k-points that symmetry leaves distinct, and misses further points near the edges by about 2 meV. The crystal's lattice planes lie up to 9.6 Å apart, so each k-point near a band edge was put on a line of 16 across the zone, at right angles to those planes. As a check, the sums were repeated with lines of half as many, and with a Fourier series that is smoother from one line to the next, each time with other random shifts. That changes the given tables of Seebeck coefficients and conductivities by 2% or less, with a coefficient's size taken as at least 86 μV/K and at most 500."]}, "run_times": {"this_property": ["r²SCAN+SOC single point with band energies, 3 runs (12 atoms, 100 k-points): from 33 s (bands at 51 k-points) to 85 s (bands at 143 k-points) on 16 vCPUs (AMD EPYC), summing to 2.9 min.", "r²SCAN+SOC single point with band energies, 4 runs (12 atoms, 100 k-points, bands at 180 k-points): 1.8 to 6.0 min each on 16 vCPUs (Intel Xeon), summing to 12 min.", "BoltzTraP2, band interpolation and Boltzmann transport, 3 runs (12 atoms, 11 bands): from 16 s (495 irreducible k-points) to 26 s (971 irreducible k-points) on 4 vCPUs (AMD EPYC), summing to 59 s.", "BoltzTraP2, band interpolation and search for valleys (12 atoms, 11 bands, 257 irreducible k-points): 3 s on 4 vCPUs (AMD EPYC).", "Together these used 4.2 vCPU-hours."]}}